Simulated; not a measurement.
{"formula": "Ca2NpVO6", "space_group": "P2_1/c", "property": "orbital make-up of the electronic states", "method": {"name": "r²SCAN+U (U = 1 eV on Np and 1 eV on V), with Löwdin's projections of the states", "program": "dft", "known_error": "We haven't tested it with a U on an f shell, and without a U another choice of orbitals often changes a share by 10 to 60% of itself, and typically moves a centre by 0.1 eV, or by 0.3 for an early metal's d and 0.7 for a metal's p."}, "notes": ["The DFT code projects the states on free atoms' orbitals, made orthogonal by Löwdin's method, and our own script averages over energy, so counts and shares are approximate.", "A shell's centre is the mean energy of the middle 80% of its filled states, over all its element's atoms, and its marks are the means around their 10% and 90% points. Its count includes its share of the bonds, so a formally empty shell has one too.", "What a shell has below the lowest energy that is counted, as in the 2s bands of N, O and F, is left out, so its count can be short.", "Energies are from the valence-band top, and states are counted down to −12 eV. A shell may have gaps between its marks, so its centre is a mean and needn't be a level. Weight in a distant band can pull a mark far out, and the centre too.", "The U lowers the filled states of the shell that it acts on and raises the empty ones, so these figures depend on its size.", "In reality the 5f states of Np are much changed by spin–orbit coupling and by correlation, which are left out, so their figures are only a rough guide.", "The shares of the highest filled and the lowest empty state are means over any states that are degenerate with them. Those within 0.3 eV can differ, since a flatter band nearby can outweigh that state.", "The rest of the states lies in shells that aren't named, such as most elements' outer s, or in no orbital, as between the atoms. Most metals' empty p shells aren't projected on, so their neighbours' counts and shares take in part of that weight.", "The empty d shell of Ca is projected on for the shares, and not for the counts.", "The d shells of Ca and Np are wide enough to take in part of the neighbours' states, so their weight in the filled states can be too high.", "The remaining notes are on the crystal's structure and ground state.", "The ground state's moments on neptunium are the spins alone, without the orbital moments that spin–orbit coupling brings. The real moments on neptunium, and their order, may be quite different, or they may vanish.", "In our tests on oxides, the gap in r²SCAN with a U missed measured ones by 0.5 eV on average, and was about as often too wide as too narrow.", "r²SCAN+U can choose the wrong magnetic order, or give one to a crystal that really has none."], "caution": "The crystal's structure or ground state is in some doubt; see the notes after the results.", "structure": {"cell": {"a": 5.559, "b": 5.728, "c": 9.676, "beta": 124.73}, "sites": [["Ca", "4e", 0.2653, 0.0516, 0.7508], ["Np", "2a", 0, 0, 0], ["V", "2d", 0.5, 0, 0.5], ["O", "4e", 0.1556, 0.0422, 0.2612], ["O", "4e", 0.2534, 0.7015, 0.0544], ["O", "4e", 0.3721, 0.2129, 0.0583]], "relaxed_in": "r²SCAN+U (U = 1 eV on Np and 1 eV on V)", "starting_structure": "a calculated one from the Alexandria database"}, "values": {"filled_shells": {"Np 6d": {"electrons_per_atom": 1.7, "centre_eV": -4.93, "lower_mark_eV": -5.8, "upper_mark_eV": -3.4}, "Np 5f": {"electrons_per_atom": 3.7, "centre_eV": -2.33, "lower_mark_eV": -4.5, "upper_mark_eV": -0.7}, "V 3d": {"electrons_per_atom": 3.1, "centre_eV": -2.49, "lower_mark_eV": -5.4, "upper_mark_eV": -0.2}, "O 2p": {"electrons_per_atom": 4.9, "centre_eV": -3.92, "lower_mark_eV": -5.5, "upper_mark_eV": -2.5}}, "shares_within_0.3_eV_of_the_valence_band_top_percent": {"V 3d": 67, "O 2p": 21, "Np 5f": 9, "Ca 3d": 1, "Np 6d": 1, "the rest": 2}, "shares_within_0.3_eV_of_the_conduction_band_bottom_percent": {"Np 5f": 67, "V 3d": 21, "O 2p": 9, "Ca 3d": 1, "the rest": 2}, "shares_of_the_highest_filled_state_percent": {"V 3d": 71, "O 2p": 26, "Ca 3d": 1, "Np 6d": 1, "the rest": 1}, "shares_of_the_lowest_empty_state_percent": {"Np 5f": 58, "V 3d": 33, "O 2p": 6, "Ca 3d": 1, "the rest": 2}, "other_spins_edge_below_the_valence_band_top_eV": 2.15, "other_spins_edge_above_the_conduction_band_bottom_eV": 0.75, "top_and_bottom_have_opposite_spins": false}, "ground_state": {"method": "r²SCAN+U", "program": "dft", "energy_above_hull_meV_per_atom": 87, "magnetic_order": "ferromagnetic"}, "notes_on_the_results": {"notes": ["The remaining notes are on the crystal's structure and ground state.", "The electrons with a U may settle in several states, and this is the lowest that a search found in this cell."]}, "run_times": {"this_property": ["r²SCAN+U single point with density of states, 2 runs (20 atoms, 120 k-points, 700-point k-mesh for the density of states, spin-polarised): 2.7 to 4.4 min each on 16 vCPUs (Intel Xeon).", "Of these, the runs added for the analysis of the shells (methods run: r²SCAN+U) used 44 vCPU-minutes.", "Of these, the runs added for the analysis of the band edges (methods run: r²SCAN+U) used 71 vCPU-minutes.", "A calculation may also rest on runs that weren't added for it."]}}